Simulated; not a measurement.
{"formula": "MoS2", "space_group": "R3m", "property": "a dopant's or impurity's charge states, levels and formation energy", "of": {"defect": "interstitial As"}, "series": ["Guests between the atoms in MoS2 (R3m)", "As between the atoms in different crystals"], "results": {"r²SCAN+rVV10": {"method": {"name": "r²SCAN+rVV10 supercell at one k-point, searched from several starting structures in PBEsol, corrected for its size, and set against HSE06's band edges, with the energies of the states that are stable or nearly so from a larger supercell of 96 atoms at four k-points", "program": "VASP 6.6.1 for the supercells and the alignment of the band edges, and our DFT code for the host's permittivities, gap in HSE06 and competing phases, with our own scripts for the search, the relaxations and the size correction", "known_error": "As it's run here, against 10 measured levels of interstitials (all in Si or Ge), this method was 0.08 eV off on average, or 7% of the gap (18% at worst), where guessing mid-gap is 27% off. Any that it didn't find in the gap (2) count as at its edge. That passed our mark. The tests of the method as it's run here weren't blind: the calculation, and our rules for which values count, were refined after results on those cases had been seen, though nothing was fitted to them. Formation energies were checked only for 8 interstitial 3d metals in Si, and were 0.43 eV (16%) from measured ones on average, and mostly too low.", "formation_energies": "They are VASP's, all lowered by 0.03 eV, which is our DFT code's difference from it on single points at a charge of −1, each with its own elements. That is because VASP's PAW files here are lighter."}, "values": {"host_band_gap_in_HSE06_eV": 1.43, "stable_charges": [3, 2, 1, -1], "further_charges_may_be_stable": true, "transition_levels": [{"charges": "+3/+2", "above_valence_band_eV": 0.13, "below_conduction_band_eV": 1.3}, {"charges": "+2/+1", "above_valence_band_eV": 0.36, "below_conduction_band_eV": 1.07}, {"charges": "+1/-1", "above_valence_band_eV": 0.65, "below_conduction_band_eV": 0.78}], "formation_energy_with_fermi_level_at_valence_band_top_eV": {"+3": 3.2, "+2": 3.33, "+1": 3.69, "0": 4.5, "-1": 4.99, "-2": 6.78}, "formation_energy_with_fermi_level_in_mid_gap_eV": 4.27, "growth_for_these_energies": {"favours_the_defect": "most", "chemical_potentials_from_elements_at_0_K_eV": {"As": 0.0}, "in_equilibrium_with": ["elemental As"]}, "unpaired_electrons": {"+3": 0, "+2": 1, "+1": null, "-1": 0}}, "bader_charges": {"method": "Bader's partition of r²SCAN+rVV10's density in our DFT code, on VASP's structures and spins, in units of e. They are usually much smaller than formal charges.", "by_the_cell's_charge": {"+3": {"guest": 1.07, "nearest_neighbours": [{"element": "S", "count": 6, "mean_charge": -0.69, "in_the_perfect_crystal": -0.66}]}, "+2": {"guest": 0.91, "nearest_neighbours": [{"element": "S", "count": 6, "mean_charge": -0.69, "in_the_perfect_crystal": -0.66}]}, "+1": {"guest": 0.7, "nearest_neighbours": [{"element": "S", "count": 3, "mean_charge": -0.71, "in_the_perfect_crystal": -0.66}]}, "−1": {"guest": 0.11, "nearest_neighbours": [{"element": "Mo", "count": 3, "mean_charge": 1.19, "in_the_perfect_crystal": 1.32}, {"element": "S", "count": 1, "mean_charge": -0.53, "in_the_perfect_crystal": -0.66}]}}}, "second_code": {"method": "Our DFT code repeated the stable states in r²SCAN+rVV10 as single points on VASP's structures and spins, with its own PAW files and its own energies of the elements. It then searched each for a lower electronic state, with the spin free and the atoms held. The structures, the band edges, any change in a larger supercell and any hydrogen-like estimate are taken from the first calculation, so those aren't checked.", "levels_above_valence_band": {"(+3/+2)": {"VASP_eV": 0.13, "dft_eV": 0.15, "difference_as_percent_of_the_gap": 1.3}, "(+2/+1)": {"VASP_eV": 0.36, "dft_eV": 0.36, "difference_as_percent_of_the_gap": 0.1}, "(+1/−1)": {"VASP_eV": 0.65, "dft_eV": 0.66, "difference_as_percent_of_the_gap": 0.4}}, "formation_energy_from_the_elements_in_mid_gap": {"VASP_eV": 4.3, "dft_eV": 4.27, "difference_as_percent": -0.7}, "search_by_charge": {"+3": "It found no state more than 0.05 eV lower.", "+2": "It found no state more than 0.05 eV lower.", "+1": "It found no state more than 0.05 eV lower.", "−1": "It found no state more than 0.05 eV lower."}}, "g0w0": {"method": "Our DFT code ran G₀W₀ from r²SCAN, without spin–orbit coupling, on the host's own cell, with a k-mesh of 9×9×4, and on the defect's closed shells, with the supercell's 48 sites and one k-point. A closed shell's quasiparticle gives the level with the atoms held, and our own code corrects that for the cell's size, taking its charge as a point. It also adds the change that treating the layers as dielectric slabs makes to r²SCAN+rVV10's level in that cell. VASP's energy of the relaxation that follows is added where an electron leaves, and subtracted where one arrives. A level that takes several electrons at once is the mean of its steps. These levels weren't converged in the cell's size or checked against measurements, and a d or f level can depend strongly on the functional from which G₀W₀ starts.", "host's_gap_eV": 1.37, "levels": {"(+3/+2)": {"r²SCAN+rVV10's_level_as_percent_of_HSE06's_gap": 9, "G₀W₀'s_level_above_its_valence_band_eV": -0.07, "as_percent_of_its_gap": -5, "steps": [{"from_charge": 3, "to_charge": 2, "G₀W₀'s_level_with_the_atoms_held_eV": 0.06, "r²SCAN+rVV10's_relaxation_energy_eV": 0.09, "change_in_a_larger_supercell_eV": -0.04}]}, "(+2/+1)": {"r²SCAN+rVV10's_level_as_percent_of_HSE06's_gap": 25, "G₀W₀'s_level_above_its_valence_band_eV": 0.25, "as_percent_of_its_gap": 18, "steps": [{"from_charge": 1, "to_charge": 2, "G₀W₀'s_level_with_the_atoms_held_eV": 0.07, "r²SCAN+rVV10's_relaxation_energy_eV": 0.26, "change_in_a_larger_supercell_eV": -0.08}]}}}}, "HSE06": {"method": {"name": "HSE06 supercell at one k-point, with the atoms relaxed from where r²SCAN+rVV10 left them after a search in PBEsol, and corrected for its size, with r²SCAN+rVV10's changes of energy in a larger supercell of 96 atoms at four k-points", "program": "Our DFT code, after the semilocal runs in VASP 6.6.1, with our own scripts for the search, the relaxations and the size correction", "known_error": "As it's run here, against 9 measured levels of interstitials (all in Si or Ge), this method was 0.13 eV off on average, or 12% of the gap (28% at worst), where guessing mid-gap is 26% off. Any that it didn't find in the gap (2) count as at its edge. That missed our pass mark, since it lacked over a fifth of the levels. It gave no value for 1 more. The tests of the method as it's run here weren't blind: the calculation, and our rules for which values count, were refined after results on those cases had been seen, though nothing was fitted to them."}, "values": {"host_band_gap_eV": 1.3, "stable_charges": [3, 2, 1, -1], "further_charges_may_be_stable": true, "transition_levels": [{"charges": "+3/+2", "above_valence_band_eV": 0.09, "below_conduction_band_eV": 1.21}, {"charges": "+2/+1", "above_valence_band_eV": 0.26, "below_conduction_band_eV": 1.04}, {"charges": "+1/-1", "above_valence_band_eV": 0.5, "below_conduction_band_eV": 0.8}]}}, "DD-RSH-CAM": {"method": {"name": "DD-RSH-CAM supercell at one k-point, with the atoms relaxed from where r²SCAN+rVV10 left them after a search in PBEsol, and corrected for its size, with r²SCAN+rVV10's changes of energy in a larger supercell of 96 atoms at four k-points", "program": "Our DFT code, after the semilocal runs in VASP 6.6.1, with our own scripts for the search, the relaxations and the size correction", "known_error": "As it's run here, against 9 measured levels of interstitials (all in Si or Ge), this method was 0.23 eV off on average, or 20% of the gap (54% at worst), and mostly too high, where guessing mid-gap is 26% off. Any that it didn't find in the gap (2) count as at its edge. That missed our pass mark, since it lacked over a fifth of the levels. It gave no value for 1 more. The tests of the method as it's run here weren't blind: the calculation, and our rules for which values count, were refined after results on those cases had been seen, though nothing was fitted to them."}, "values": {"host_band_gap_eV": 1.32, "stable_charges": [3, 2, 1, -1], "further_charges_may_be_stable": true, "transition_levels": [{"charges": "+3/+2", "above_valence_band_eV": 0.1, "below_conduction_band_eV": 1.23}, {"charges": "+2/+1", "above_valence_band_eV": 0.27, "below_conduction_band_eV": 1.06}, {"charges": "+1/-1", "above_valence_band_eV": 0.52, "below_conduction_band_eV": 0.8}]}}}, "agreement": "The functionals r²SCAN+rVV10, HSE06 and DD-RSH-CAM agree that this defect can turn positive (a donor level) or negative (an acceptor level), and that it is stable at a charge of +3, +2, +1 and −1. A level counts here however deep it is, and needn't dope the crystal. Further charges may be stable in each. Of the levels that can be compared, (+1/−1) differs most: r²SCAN+rVV10, HSE06 and DD-RSH-CAM put it 45%, 38% and 39% of the way up their gaps, and differ by 7% of the gap. These results aren't independent: the hybrids start from r²SCAN+rVV10's structures and spins, or from each other's, and try no other charge, and r²SCAN+rVV10 takes HSE06's band edges.", "formation_energy_from_the_elements_in_mid_gap": {"about": "The guest comes from its element at 0 K, and any atom that it replaces returns to its own, so no compound limits their chemical potentials. The Fermi level is in the middle of HSE06's gap, and each method has its own lowest charge there. The elements have r²SCAN's structures and magnetic orders in each method, but for weak moments and moves worth under 0.05 eV, and any change that r²SCAN found in a larger supercell is added in each. Unless it's noted otherwise, the r²SCAN and rev-vdW-DF2 values are VASP's, shifted by our DFT code's difference from it on single points in r²SCAN. The HSE06 value comes from the same code and supercells as its levels, with no dispersion forces. The rev-vdW-DF2 value comes from single points in VASP on r²SCAN's structures and spins, at each charge within 0.5 eV of the lowest in r²SCAN. HSE06's and rev-vdW-DF2's formation energies haven't been checked against measurements.", "r²SCAN+rVV10": {"program": "VASP, shifted towards our DFT code", "charge": -1, "energy_eV": 4.27}, "HSE06": {"program": "our DFT code", "charge": -1, "energy_eV": 4.3, "by_charge_with_fermi_level_at_valence_band_top_eV": {"+3": 3.59, "+2": 3.68, "+1": 3.94, "−1": 4.95}}, "rev-vdW-DF2": {"program": "VASP, shifted towards our DFT code", "charge": -1, "energy_eV": 4.14}, "agreement": {"on_the_sign": "they agree", "spread_eV": 0.16, "spread_as_percent_of_the_mean_size": 4}}, "explaining_quantities": {"about": "These are for the first supercell, and the charges that came out stable, except those whose energy is only an estimate. Each functional relaxes from the last one's structure, and stops once it's predicted to gain under 8 meV more (16 in r²SCAN, after its first step), so distances may be a few hundredths of an Å off its own minimum, or still the last one's. One k-point can split bonds that should be equal, by as much as 6% for a soft centre in a narrow gap, and so a splitting of that size doesn't show a real distortion. A guest's move off its site may be false too. Orbitals are Kohn–Sham ones at the supercell's one k-point, which misses the band edges, and count from that functional's own valence-band top with no correction for the cell's charge, so they aren't transition levels. The nearest atoms needn't all be bonded.", "host_band_edges_on_r²SCAN+rVV10's_structure_with_the_mean_potentials_aligned": {"r²SCAN+rVV10": {"valence_band_top_eV": 0.0, "conduction_band_bottom_eV": 1.03}, "HSE06": {"valence_band_top_eV": -0.29, "conduction_band_bottom_eV": 1.14}}, "host_static_permittivity_in_r²SCAN_principal_values": [5.9, 14.9, 14.9], "r²SCAN+rVV10": {"moments_and_shares": "within VASP's atomic spheres", "by_charge": {"+3": {"no_atom_moved_in_this_functional": true, "nearest_atoms_Å": {"S": [2.38, 2.38, 2.38, 2.54, 2.55, 2.57], "Mo": [2.95]}, "largest_move_of_a_host_atom_Å": 0.1, "the_cell's_moment_μB": 0, "highest_filled_orbital": {"eV": -0.63, "percent_on_the_guest": 0}, "lowest_empty_orbital": {"eV": 0.59, "percent_on_the_guest": 17}}, "+2": {"no_atom_moved_in_this_functional": true, "nearest_atoms_Å": {"S": [2.31, 2.43, 2.45, 2.55, 2.56, 2.59]}, "largest_move_of_a_host_atom_Å": 0.12, "the_cell's_moment_μB": 1, "moment_on_the_guest_μB": 0.19, "highest_filled_orbital": {"eV": 0.4, "percent_on_the_guest": 20}, "lowest_empty_orbital": {"eV": 0.73, "percent_on_the_guest": 16}}, "+1": {"is_settled": false, "no_atom_moved_in_this_functional": true, "nearest_atoms_Å": {"S": [2.26, 2.28, 2.28, 2.89]}, "largest_move_of_a_host_atom_Å": 0.28, "the_cell's_moment_μB": 0, "highest_filled_orbital": {"eV": 0.23, "percent_on_the_guest": 23}, "lowest_empty_orbital": {"eV": 0.88, "percent_on_the_guest": 10}}, "-1": {"nearest_atoms_Å": {"S": [2.0], "Mo": [2.38, 2.4, 2.41]}, "largest_move_of_a_host_atom_Å": 1.62, "the_cell's_moment_μB": 0, "highest_filled_orbital": {"eV": 0.01, "percent_on_the_guest": 2}, "lowest_empty_orbital": {"eV": 1.1, "percent_on_the_guest": 0}}}}, "HSE06": {"moments_and_shares": "Hirshfeld's and Voronoi's, in our DFT code", "by_charge": {"+3": {"nearest_atoms_Å": {"S": [2.37, 2.37, 2.38, 2.56, 2.57, 2.58], "Mo": [2.94]}, "largest_move_of_a_host_atom_Å": 0.08, "the_cell's_moment_μB": 0, "highest_filled_orbital": {"eV": -0.69, "percent_on_the_guest": 0}, "lowest_empty_orbital": {"eV": 1.02, "percent_on_the_guest": 20}}, "+2": {"nearest_atoms_Å": {"S": [2.3, 2.44, 2.45, 2.57, 2.58, 2.62]}, "largest_move_of_a_host_atom_Å": 0.12, "the_cell's_moment_μB": 1, "moment_on_the_guest_μB": 0.27, "highest_filled_orbital": {"eV": 0.45, "percent_on_the_guest": 24}, "lowest_empty_orbital": {"eV": 1.16, "percent_on_the_guest": 18}}, "+1": {"nearest_atoms_Å": {"S": [2.26, 2.27, 2.28, 2.93]}, "largest_move_of_a_host_atom_Å": 0.27, "the_cell's_moment_μB": 0, "highest_filled_orbital": {"eV": 0.25, "percent_on_the_guest": 29}, "lowest_empty_orbital": {"eV": 1.3, "percent_on_the_guest": 9}}, "-1": {"nearest_atoms_Å": {"S": [1.99], "Mo": [2.38, 2.4, 2.42]}, "largest_move_of_a_host_atom_Å": 1.63, "the_cell's_moment_μB": 0, "highest_filled_orbital": {"eV": -0.11, "percent_on_the_guest": 4}, "lowest_empty_orbital": {"eV": 1.52, "percent_on_the_guest": 1}}}}, "DD-RSH-CAM": {"moments_and_shares": "Hirshfeld's and Voronoi's, in our DFT code", "by_charge": {"+3": {"nearest_atoms_Å": {"S": [2.38, 2.38, 2.38, 2.56, 2.57, 2.58], "Mo": [2.94]}, "largest_move_of_a_host_atom_Å": 0.09, "the_cell's_moment_μB": 0, "highest_filled_orbital": {"eV": -0.66, "percent_on_the_guest": 0}, "lowest_empty_orbital": {"eV": 1.02, "percent_on_the_guest": 20}}, "+2": {"nearest_atoms_Å": {"S": [2.3, 2.44, 2.45, 2.57, 2.58, 2.62]}, "largest_move_of_a_host_atom_Å": 0.12, "the_cell's_moment_μB": 1, "moment_on_the_guest_μB": 0.26, "highest_filled_orbital": {"eV": 0.45, "percent_on_the_guest": 23}, "lowest_empty_orbital": {"eV": 1.16, "percent_on_the_guest": 18}}, "+1": {"nearest_atoms_Å": {"S": [2.26, 2.28, 2.28, 2.92]}, "largest_move_of_a_host_atom_Å": 0.27, "the_cell's_moment_μB": 0, "highest_filled_orbital": {"eV": 0.26, "percent_on_the_guest": 28}, "lowest_empty_orbital": {"eV": 1.3, "percent_on_the_guest": 11}}, "-1": {"nearest_atoms_Å": {"S": [1.99], "Mo": [2.38, 2.41, 2.42]}, "largest_move_of_a_host_atom_Å": 1.64, "the_cell's_moment_μB": 0, "highest_filled_orbital": {"eV": -0.09, "percent_on_the_guest": 4}, "lowest_empty_orbital": {"eV": 1.53, "percent_on_the_guest": 1}}}}}, "structure": {"host": {"relaxed_in": "r²SCAN+rVV10", "relaxed_by": "our DFT code", "cell": {"a": 3.175, "c": 18.585}, "sites": [["Mo", "3a", 0, 0, 0], ["S", "3a", 0, 0, 0.2497], ["S", "3a", 0, 0, 0.417]], "starting_structure": "a measured one from the Crystallography Open Database"}, "defect_in_r²SCAN+rVV10": {"supercell_vectors_Å": [[6.351, -3.667, -6.195], [0.0, 7.333, -6.195], [6.351, 3.667, 6.195]], "the_16_nearest_atoms_from_the_guest_by_charge_Å": {"+3": [["S", 0.0, 1.92, 1.4], ["S", -1.65, -0.97, 1.41], ["S", 1.67, -0.97, 1.41], ["S", -1.61, 0.92, -1.74], ["S", 1.62, 0.92, -1.74], ["S", 0.01, -1.87, -1.75], ["Mo", 0.01, -0.01, 2.95], ["Mo", 0.01, 1.83, -3.28], ["Mo", -1.58, -0.93, -3.29], ["Mo", 1.6, -0.93, -3.29], ["S", -3.19, 1.84, 1.36], ["S", 3.2, 1.84, 1.36], ["S", 0.01, -3.7, 1.36], ["S", 0.01, 3.65, -1.7], ["S", -3.16, -1.84, -1.7], ["S", 3.17, -1.84, -1.7]], "+2": [["S", 0.01, 1.82, 1.43], ["S", -1.66, -1.06, 1.43], ["S", 1.68, -1.06, 1.43], ["S", -1.62, 0.87, -1.78], ["S", 1.63, 0.87, -1.77], ["S", 0.01, -1.91, -1.75], ["Mo", 0.01, -0.1, 2.96], ["Mo", 0.01, 1.76, -3.31], ["Mo", -1.59, -0.99, -3.3], ["Mo", 1.6, -0.99, -3.3], ["S", -3.18, 1.75, 1.36], ["S", 3.19, 1.75, 1.36], ["S", 0.01, 3.56, -1.69], ["S", 0.01, -3.74, 1.38], ["S", -3.15, -1.9, -1.7], ["S", 3.17, -1.9, -1.7]], "+1, not settled": [["S", 0.65, 1.55, 1.51], ["S", -1.03, -1.35, 1.52], ["S", -0.95, 0.58, -1.99], ["S", 0.63, -2.2, -1.77], ["S", 2.24, 0.57, -1.79], ["S", 2.23, -1.29, 1.42], ["Mo", 0.65, -0.38, 3.01], ["S", -2.48, 1.44, 1.4], ["S", -2.47, -2.19, -1.71], ["S", 0.67, 3.24, -1.72], ["Mo", -0.94, -1.32, -3.37], ["Mo", 0.69, 1.49, -3.39], ["Mo", -0.98, 2.4, 3.0], ["Mo", -2.57, -0.35, 3.01], ["Mo", 2.23, -1.28, -3.3], ["S", 0.64, -3.98, 1.34]], "-1": [["S", 0.42, -0.08, 1.95], ["Mo", -1.69, 0.99, -1.34], ["Mo", 0.03, -1.96, -1.38], ["Mo", 1.71, 0.97, -1.4], ["S", -0.01, 0.01, -2.87], ["S", -1.45, -2.74, 0.37], ["S", 1.64, 2.65, 0.34], ["S", -3.12, 0.08, 0.38], ["S", -1.6, 2.69, 0.37], ["S", 1.55, -2.73, 0.31], ["S", 3.15, 0.05, 0.29], ["Mo", -3.1, -1.8, -1.05], ["Mo", 0.02, 3.63, -1.09], ["Mo", 3.19, -1.83, -1.16], ["S", -1.53, 0.9, 3.6], ["S", 0.02, -1.87, 3.67]]}}}, "notes": {"on all the methods": ["Charges from +3 to −3 were calculated, in a supercell of 48 atoms whose images lie 9.6 Å apart. There, at one mean-value k-point, away from Γ, VASP relaxed 151 defect structures with PBEsol, and then, with r²SCAN+rVV10, the best at each charge that the defect held. A relaxation stops, often at its first step in the second functional, once it is predicted to gain under 4 meV more in the first or 8 meV in the second (16 after its first step), and that gain is counted. One that runs out of steps may have up to 50 meV left. The size correction (after Kumagai and Oba) uses a static permittivity of 5.9 to 14.9 by axis. That correction takes the crystal as uniform, and served for the search's comparisons of sites, structures and spins in PBEsol and r²SCAN+rVV10, and for relaxation energies. For the formation energies and levels it was then replaced, in each functional and supercell, by a like correction for a Gaussian charge in a stack of dielectric slabs, one for each layer, with 0.7 Å of vacuum between them and the same overall permittivities. That includes a dipole across the nearest gap between layers, whose size was matched to the far atoms' potentials. None of the tests against measurements used the slabs. Of the structures in PBEsol, 72 began from random places, at charges of +3, +2, +1, 0, −1 and −2, and nine of these came to no usable end. Where PBEsol left other forms near the best there, the lowest few were relaxed in r²SCAN+rVV10 too. Last, eleven in PBEsol began from the best structure of a nearby charge. That stage, with its finds carried to nearby charges, lowered the first supercell's own state by 0.48 eV at −1 and 0.56 eV at −2. Since the first supercell's size can decide between close structures, one more of them, at a charge of +1, was relaxed in r²SCAN+rVV10 in a larger one too. So was one that came of relaxing a winner's structure at a nearby charge in the first supercell, at a charge of 0. For the charge +1 such a structure lies 0.13 eV (9% of HSE06's gap) below the earlier choice there, and 0.03 eV below it in the first supercell. It takes that one's place in both cells. A structure that was replaced didn't go on to the hybrids, in which it could be the lower.", "Only its likeliest places and some random ones were calculated, so a lower one may have been missed.", "A guest that takes a host atom's site, and leaves that atom between the others, can count as this defect too, but the search often misses such forms. The values aren't compared with those of the two as separate defects, which may cost less.", "At a charge of −1 it has in effect taken one S's site in the first supercell, so the atom without a site is the host's.", "Only the nearest neighbours are listed, so longer bonds may be left out.", "Every value leaves out spin–orbit coupling, which in r²SCAN+rVV10 narrows the host's gap by 0.03 eV (3%).", "The host was relaxed with its symmetry kept. On a coarser k-mesh that both codes took, VASP's gap with the supercell's PAW files differs from our DFT code's in HSE06 by +0.014 eV (+1.0%), and in DD-RSH-CAM by +0.005 eV (+0.4%).", "DD-RSH-CAM's share of exact exchange comes from the electronic permittivity in r²SCAN, and wasn't made self-consistent. Fitted to the screening in the random-phase approximation on r²SCAN's bands, its inverse range is 1.39 Å⁻¹.", "The search can still miss a lower structure. In 91 settled defects of a random sample, twelve further random starting structures at each charge that they held lowered the least energy at some Fermi level by over 0.1 eV in 11, in r²SCAN's first supercell. The median of those falls was 0.4 eV (17% of the gap), and the largest 1.9 eV. Counting unstable charges too, 27 of 424 states fell by over 0.1 eV. This record's values include no such further random structures.", "At a charge of −1, the stage with random starts replaced the search's earlier state, for a gain of under 0.5 eV. That earlier state didn't go on to any larger supercell or hybrid, where it could be the lower. ", "To scale any error here, 0.1 eV is 7% of this crystal's gap in HSE06. The tests and other runs of ours that the methods' notes cite mostly used earlier builds of the programs."], "on r²SCAN+rVV10": ["Aligned by the mean electrostatic potential, HSE06's valence-band top lies 0.29 eV below r²SCAN+rVV10's, and its conduction-band bottom 0.11 eV above r²SCAN+rVV10's, whose gap is 1.03 eV with the supercell's settings. Unless it is said below, a deep level stays put while those edges move, so its depth changes by that edge's shift.", "With r²SCAN+rVV10, VASP also relaxed the states that are stable or nearly so in a larger supercell, of 96 atoms whose images lie 12.7 Å apart, and corrected them likewise. That changed their energies by −0.04 eV at +3, −0.08 eV at +2, −0.16 eV at +1, −0.06 eV at 0 and −0.31 eV at −1. In that cell they and the perfect crystal were last relaxed with four k-points in place of one, which by itself changed their energies by up to 0.06 eV. The results include those changes, while the structures and the relaxation that follows a capture are the first cell's. Any other charge takes the change of the nearest one that was repeated, or of that one's earlier structure where the larger cell chose another. Counting from the valence-band top, and with the structures that the larger cell chose, the first cell alone gave (+3/+2) at 0.17 eV; (+2/+1) at 0.44 eV; (+1/0) at 0.72 eV; (0/−1) at 0.74 eV. A still larger cell might move the formation energy by up to as much again, either way.", "The level (+1/−1) takes more than one electron at once (negative U), and there the charge 0 lies 0.16 eV higher.", "At a charge of −1, it has 1 S at 2.00 Å and 3 Mo at 2.38 to 2.41 Å, and one S atom has moved 1.6 Å away from it, and two S have formed a bond of 2.41 Å. At a charge of +1, it has 3 S at 2.27 Å. At a charge of +2, with one unpaired electron and 46% of the atoms' spin on one As and two Mo, it has 6 S at 2.31 to 2.59 Å. At a charge of +3, it has 6 S at 2.38 to 2.57 Å.", "At a charge of 0 the defect can capture a hole from the valence-band top, which frees 0.81 eV. Its luminescence isn't settled, since in one parabola the forces would account for under half of the relaxation within the cell (as where a bond forms or breaks, or more rarely where one k-point sets the two states' unlike orientations apart in energy). The atoms then move, by 9.2 amu^½ Å in mass-weighted distance. Any error in HSE06's gap passes into these energies. This capture is at the level (+1/0), 0.81 eV above the valence-band top and 0.61 eV below the conduction-band bottom. That isn't among the levels above, since the state at a charge of 0 misses being stable by 0.16 eV where it comes nearest. In that state, with one unpaired electron and 54% of the atoms' spin on one As and two Mo, it has 3 S at 2.17 to 2.47 Å and 1 Mo at 2.61 Å, and one S atom has moved 0.8 Å away from it.", "Each layer's mean position in its plane was held, since in a supercell one defect can make whole layers slide, as it couldn't in a large crystal. The spin isn't settled, since in the first supercell, with two unpaired electrons the charge of +1 lies only about 0.14 eV higher than with none. That near the valence-band top, and at so high a charge, (+3/+2) may not lie in the gap at all, given the error of the correction for the cell's size. The search stops at a charge of +3, though the defect may have more electrons to lose. So a level may be missing, and the formation energy too high where the Fermi level is low.", "With the Fermi level at the valence-band top, the formation energy is 9.30 eV at a charge of −3. By these runs that charge is never stable, and in a larger cell the defect may not keep it.", "At a charge of −2, where it isn't stable, the last carriers may be the band's own, which only so small a cell holds near the defect. The size correction reaches 2.1 eV in the first supercell, so the energy at a charge of +3 is less sure. The level (+3/+2) lies inside r²SCAN's own valence band, and would leave the gap if it moved with that edge to HSE06's. The charge +2 is stable by only 0.12 eV, which is within this method's error, so it may not be stable at all.", "The chemical potentials rest on energies at 0 K in r²SCAN+rVV10, by our DFT code, of the elements, the host and any competing phases, each relaxed within its symmetry and searched for lower magnetic states in small cells. Those phases were picked from lists of known and predicted crystals by earlier calculations and learned potentials' estimates, so one may have been missed. Unmeasured cells that seem to be only the host with a little of the guest weren't counted."], "on HSE06": ["Our DFT code then relaxed the perfect cell and eight of the defect's structures in HSE06, on the same lattice but without dispersion forces. The perfect cell's atoms moved by up to 0.02 Å, which gained 0.12 eV, and the defect's structures were given the same moves beforehand. The valence-band top and the gap of 1.30 eV are HSE06's by our DFT code for the crystal's own cell, whose atoms were relaxed likewise, but on a k-mesh and with its symmetry kept. That narrowed the gap by 0.13 eV.", "At each structure's end our DFT code searched for a lower electronic state, with the net spin free. The atoms were held in that search, so it can miss a state that is lower only once they have moved. For the states that count it found none more than 0.03 eV lower.", "With r²SCAN+rVV10, VASP also relaxed the states that are stable or nearly so in a larger supercell, of 96 atoms whose images lie 12.7 Å apart, and corrected them likewise. That changed their energies by −0.04 eV at +3, −0.08 eV at +2, −0.16 eV at +1, −0.06 eV at 0 and −0.31 eV at −1. In that cell they and the perfect crystal were last relaxed with four k-points in place of one, which by itself changed their energies by up to 0.06 eV. HSE06 wasn't run in that cell, and its energies at those charges are given the same changes. Any other charge takes the change of the nearest one that was repeated, or of that one's earlier structure where the larger cell chose another.", "As the Fermi level rises through the gap, the defect's charge goes from +3 to +2, then +1, then −1. (+3/+2) lies 0.09 eV above the valence-band top and 1.21 eV below the conduction-band bottom. (+2/+1) lies 0.26 eV above the valence-band top and 1.04 eV below the conduction-band bottom. (+1/−1) lies 0.50 eV above the valence-band top and 0.80 eV below the conduction-band bottom. It takes more than one electron at once (negative U), and there the charge 0 lies 0.18 eV higher.", "Counting from the valence-band top, the study from r²SCAN+rVV10's energies, in HSE06's gap of 1.43 eV on r²SCAN's structure, has (+3/+2) at 0.13 eV; (+2/+1) at 0.36 eV; (+1/−1) at 0.65 eV.", "At a charge of −1, it has 1 S at 1.99 Å and 3 Mo at 2.38 to 2.42 Å, and one S atom has moved 1.6 Å away from it, and two S have formed a bond of 2.43 Å. At a charge of +1, it has 3 S at 2.27 Å. At a charge of +2, with one unpaired electron, it has 6 S at 2.30 to 2.62 Å. At a charge of +3, it has 6 S at 2.37 to 2.58 Å.", "The defect's own relaxation in HSE06 gained 0.01 eV at +3, 0.01 eV at +2, 0.01 eV at +1, 0.01 eV at 0, 0.01 eV at −1, 0.06 eV at −2 and 0.06 eV at −3.", "The following capture's numbers are only for information, and aren't settled, since one of its two states isn't counted as stable. At a charge of 0 the defect can capture a hole from the valence-band top, which frees 0.68 eV. Its luminescence isn't settled, since in one parabola the forces would account for under half of the relaxation within the cell (as where a bond forms or breaks, or more rarely where one k-point sets the two states' unlike orientations apart in energy), so these numbers are only for information. The atoms then move, by 9.4 amu^½ Å in mass-weighted distance, and give 0.01 eV to phonons, so the emission peaks at 0.67 eV. They relax too little within the cell for the phonons' energy to be told from noise, but by a classical estimate the band is 0.05 eV wide at half its height at 300 K. The two states' parabolas cross 11.2 eV up, which is the classical barrier to capture without light. Any error in HSE06's gap passes into these energies. This capture is at the level (+1/0), 0.68 eV above the valence-band top and 0.62 eV below the conduction-band bottom. That isn't among the levels above, since the state at a charge of 0 misses being stable by 0.18 eV where it comes nearest. In that state, with one unpaired electron and 53% of the atoms' spin on one As and two Mo, it has 3 S at 2.16 to 2.47 Å and 1 Mo at 2.59 Å, and one S atom has moved 0.8 Å away from it.", "Each layer's mean position in its plane was held, since in a supercell one defect can make whole layers slide, as it couldn't in a large crystal. That near the valence-band top, and at so high a charge, (+3/+2) and (+2/+1) may not lie in the gap at all, given the error of the correction for the cell's size. The search stops at a charge of +3, though the defect may have more electrons to lose. So a level may be missing where the Fermi level is low.", "The charge +2 is stable by only 0.09 eV, which is within this method's error, so it may not be stable at all."], "on DD-RSH-CAM": ["Our DFT code then relaxed the perfect cell and eight of the defect's structures in DD-RSH-CAM, on the same lattice but without dispersion forces. The perfect cell's atoms moved by up to 0.02 Å, which gained 0.13 eV, and the defect's structures were given the same moves beforehand. The valence-band top and the gap of 1.32 eV are DD-RSH-CAM's by our DFT code for the crystal's own cell, whose atoms were relaxed likewise, but on a k-mesh and with its symmetry kept. That narrowed the gap by 0.13 eV. DD-RSH-CAM's share of exact exchange falls from 100% at short range to 8% at long range, which is the inverse of the crystal's electronic permittivity, and is half way between at 0.3 Å. Where a band edge is made of d levels whose shell isn't full, DD-RSH-CAM's gap can be far too wide: by 1 to 3 eV in the monoxides from MnO to NiO (Liu et al., 2020, J. Phys.: Condens. Matter 32, 015502). In our tests it is 0.7 eV too wide in TiO₂, whose shell is empty, and in LiCoO₂, whose cobalt has no moment, it is 6.5 eV where HSE06 gives 4.2.", "At each structure's end our DFT code searched for a lower electronic state, with the net spin free. The atoms were held in that search, so it can miss a state that is lower only once they have moved. For the states that count it found none more than 0.03 eV lower.", "With r²SCAN+rVV10, VASP also relaxed the states that are stable or nearly so in a larger supercell, of 96 atoms whose images lie 12.7 Å apart, and corrected them likewise. That changed their energies by −0.04 eV at +3, −0.08 eV at +2, −0.16 eV at +1, −0.06 eV at 0 and −0.31 eV at −1. In that cell they and the perfect crystal were last relaxed with four k-points in place of one, which by itself changed their energies by up to 0.06 eV. DD-RSH-CAM wasn't run in that cell, and its energies at those charges are given the same changes. Any other charge takes the change of the nearest one that was repeated, or of that one's earlier structure where the larger cell chose another.", "As the Fermi level rises through the gap, the defect's charge goes from +3 to +2, then +1, then −1. (+3/+2) lies 0.10 eV above the valence-band top and 1.23 eV below the conduction-band bottom. (+2/+1) lies 0.27 eV above the valence-band top and 1.06 eV below the conduction-band bottom. (+1/−1) lies 0.52 eV above the valence-band top and 0.80 eV below the conduction-band bottom. It takes more than one electron at once (negative U), and there the charge 0 lies 0.17 eV higher.", "Counting from the valence-band top, the study from r²SCAN+rVV10's energies, in HSE06's gap of 1.4 eV, has (+3/+2) at 0.13 eV; (+2/+1) at 0.36 eV; (+1/−1) at 0.65 eV. That puts (+3/+2) 1.30 eV, (+2/+1) 1.07 eV and (+1/−1) 0.78 eV below HSE06's conduction-band bottom.", "At a charge of −1, it has 1 S at 1.99 Å and 3 Mo at 2.38 to 2.42 Å, and one S atom has moved 1.6 Å away from it, and two S have formed a bond of 2.42 Å. At a charge of +1, it has 3 S at 2.27 Å. At a charge of +2, with one unpaired electron and 44% of the atoms' spin on one As and two Mo, it has 6 S at 2.30 to 2.62 Å. At a charge of +3, it has 6 S at 2.38 to 2.58 Å.", "The defect's own relaxation in DD-RSH-CAM gained 0.01 eV at +3, 0.01 eV at +2, 0.01 eV at +1, 0.01 eV at 0, 0.01 eV at −1, 0.06 eV at −2 and 0.04 eV at −3.", "The following capture's numbers are only for information, and aren't settled, since one of its two states isn't counted as stable. At a charge of 0 the defect can capture a hole from the valence-band top, which frees 0.69 eV. Its luminescence isn't settled, since in one parabola the forces would account for under half of the relaxation within the cell (as where a bond forms or breaks, or more rarely where one k-point sets the two states' unlike orientations apart in energy), so these numbers are only for information. The atoms then move, by 9.3 amu^½ Å in mass-weighted distance, and give 0.01 eV to phonons, so the emission peaks at 0.68 eV. They relax too little within the cell for the phonons' energy to be told from noise, but by a classical estimate the band is 0.06 eV wide at half its height at 300 K. As it came, that energy is 46 meV, for a Huang–Rhys factor of 0.3, which is only for information. The two states' parabolas cross 8.2 eV up, which is the classical barrier to capture without light. Any error in DD-RSH-CAM's gap passes into these energies. This capture is at the level (+1/0), 0.69 eV above the valence-band top and 0.63 eV below the conduction-band bottom. That isn't among the levels above, since the state at a charge of 0 misses being stable by 0.17 eV where it comes nearest. In that state, with one unpaired electron and 52% of the atoms' spin on one As and two Mo, it has 3 S at 2.17 to 2.47 Å and 1 Mo at 2.60 Å, and one S atom has moved 0.8 Å away from it.", "Each layer's mean position in its plane was held, since in a supercell one defect can make whole layers slide, as it couldn't in a large crystal. That near the valence-band top, and at so high a charge, (+3/+2) and (+2/+1) may not lie in the gap at all, given the error of the correction for the cell's size. The search stops at a charge of +3, though the defect may have more electrons to lose. So a level may be missing where the Fermi level is low.", "The charge +2 is stable by only 0.09 eV, which is within this method's error, so it may not be stable at all."]}, "run_times": ["HSE06 single point, with a search for lower states, in our DFT code, 2 runs (48 to 49 atoms): 64 to 139 s each on 8 vCPUs (AMD EPYC, Intel Xeon).", "HSE06 relaxation, with a search for lower states, in our DFT code, 10 runs (48 to 49 atoms): 68 to 748 s each on 8 vCPUs (AMD EPYC, Intel Xeon).", "HSE06 band edges of the host in our DFT code (3 atoms): 7 s on 16 vCPUs (AMD EPYC).", "HSE06 relaxation of the host's own cell in our DFT code (3 atoms): 12 s on 8 vCPUs (AMD EPYC).", "HSE06 band edges of the host in our DFT code (3 atoms): 26 s on 8 vCPUs (Intel Xeon).", "DD-RSH-CAM single point, with a search for lower states, in our DFT code, 2 runs (48 to 49 atoms): 145 to 165 s each on 8 vCPUs (AMD EPYC, Intel Xeon).", "DD-RSH-CAM relaxation, with a search for lower states, in our DFT code, 10 runs (48 to 49 atoms): 103 to 2,151 s each on 8 vCPUs (AMD EPYC, Intel Xeon).", "DD-RSH-CAM band edges of the host in our DFT code (3 atoms): 7 s on 16 vCPUs (AMD EPYC).", "DD-RSH-CAM relaxation of the host's own cell in our DFT code (3 atoms): 15 s on 8 vCPUs (Intel Xeon).", "DD-RSH-CAM band edges of the host in our DFT code (3 atoms): 17 s on 8 vCPUs (Intel Xeon).", "HSE06 single point of a reference in our DFT code (2 atoms): 28 s on 8 vCPUs (AMD EPYC).", "r²SCAN+rVV10 single point, with a search for lower states, in our DFT code, 5 runs (48 to 49 atoms): 52 to 137 s each on 8 vCPUs (AMD EPYC, Intel Xeon).", "r²SCAN+rVV10 single point of a reference in our DFT code (2 atoms): 7 s on 8 vCPUs (Intel Xeon).", "G₀W₀ of the host in our DFT code (3 atoms): 116 s on 16 vCPUs (Intel Xeon).", "G₀W₀ of a doped supercell in our DFT code, 2 runs (49 atoms): 86 to 111 s each on 16 vCPUs (Intel Xeon)."]}